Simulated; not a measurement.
{"property": "core-level binding energies and their shifts (XPS)", "surface": "amorphous InGaZnO₄ with 6.9 OH per nm²", "species": "What this step leaves on the surface.", "step": "First ligand exchange, on amorphous InGaZnO₄ with 6.9 OH per nm²: ZnEt₂ binds at O–H and loses Et as C₂H₆", "equation": "O–H* + ZnEt₂ → O–ZnEt* + C₂H₆", "notation": "A star marks what is bound to the surface. Et is ethyl.", "molecules": ["ZnEt₂, diethylzinc (DEZ)", "C₂H₆, ethane"], "structure_from": "r²SCAN+rVV10 in our DFT code relaxed it, after a search with a learned potential. In that functional the step's energy is -1.71 eV, where a negative one is downhill. That doesn't show that the step occurs, and the product may have lower forms.", "series": ["Core levels after a step on several surfaces: ZnEt₂ binds at X–H and loses Et as C₂H₆, changing the surface"], "slab": "The slab was cut from a glass that the learned potential PET-MAD-S 1.6 quenched from the melt, and that r²SCAN+rVV10 relaxed to zero stress. Its lower part is held, and carries three split water molecules. That potential placed the water, and annealed the slab, and r²SCAN+rVV10 then chose among several forms. Here its cell has 55 O, 13 Zn, 12 In, 12 Ga, 18 H and 2 C in all, on 1.16 nm², which makes 0.86 of the added species per nm². This is one patch of 1.2 nm² of one glass, whose sites differ from each other and from other patches'. The clean face is metastable, as a rearranged form of a slab of 105 atoms lies about 0.4 eV lower in r²SCAN+rVV10.", "definition": "A binding energy is the energy that takes one electron out of that atom's core shell, with the other electrons relaxed and the nuclei held, as in the main line of an X-ray photoelectron spectrum (XPS). It counts from the clean face's vacuum level, with the substrate's own lines held where they are on the clean face, as spectra are aligned in practice. A measured spectrum counts from the sample's Fermi level, and so lies several eV lower, so it's the distances between the lines here, the substrate's included, that compare with one. A shift is this line less the other, so that a positive one is a higher binding energy. Its initial-state part is the change in the depth of the shell's Kohn–Sham level without a hole, and its final-state part is the rest, which is negative where the hole is better screened. Satellites, multiplets and vibrations are left out.", "method": "Plane-wave PAW DFT in VASP 6.6.1, in r²SCAN, HSE06 and PBEsol, all on that one structure, with a cutoff of 450 eV, real-space projectors, Gaussian smearing of 0.05 eV, the Γ point, and the Coulomb kernel cut off across the vacuum. The PAW files are O, Zn, In_d, Ga_d, H and C. Each energy is the difference of two self-consistent total energies, with and without the hole (ΔSCF). The hole is spherical and has no spin, and the rest of the core is frozen. The runs have no spin. The electron leaves the slab. Our own classical correction turns the thin slab, with a hole in every cell, into a thick solid with one hole. It treats the hole as a charge in a layered dielectric (after Komsa and Pasquarello, Phys. Rev. Lett. 110, 095505, 2013), whose permittivity is the slab's own answer to a field in r²SCAN. With a hole the bands' fillings are held, with few or no empty bands, so VASP's warnings of too few bands and of their order are expected. The energy is minimised until a step gains under 3 meV, or for at most 16 steps (twice, if those still gain over 30), in PBEsol from the ground state's orbitals, and then in each other functional from the last one's. That aims at the state which grows out of the ground state, though where the hole pulls an empty level down, electrons can drift into it. Charges are Bader's, from critic2, and count the hole's own. They're only a rough guide to a shift, since a hole makes its atom's basin swell, and the border between two atoms of one element moves easily. So a species' gain of Bader electrons overstates what the hole draws from the slab, most of all where its atom is bonded to the surface. A bond here is a distance within about 0.4 Å of the sum of two covalent radii.", "scale": "The calculation gives only differences, so each functional is made to match one measured line of each element, which no shift depends on: Zn 2p3/2 at 1021.8 eV from the Fermi level in zinc (as given by the X-Ray Data Booklet), with HSE06 made to match r²SCAN on ZnMe2 gas instead; C 1s at 290.84 eV in CH4 gas (as given by Wang and Chong, 2025); O 1s at 539.9 eV in H2O gas (as given by Ozaki et al., 2016); Ga 2p3/2 at 1116.4 eV from the Fermi level in gallium (as given by the X-Ray Data Booklet), with HSE06 made to match r²SCAN on GaMe3 gas instead; In 3d5/2 at 443.9 eV from the Fermi level in indium (as given by the X-Ray Data Booklet), with HSE06 made to match r²SCAN on InMe3 gas instead. ", "known_errors": "Our lab check was on OH, water and small molecules on oxides, half of them on TiO₂. r²SCAN missed 14 measured shifts between two lines of one element in one sample by 0.30 eV on average, or 11% of their mean size (HSE06 by 0.31 eV and PBEsol by 0.29 eV), and by 1.1 at most, and had the right sign in 14 of the 14 of 0.2 eV or more. It missed 4 distances between lines of unlike elements by 0.34 eV on average, or 0.16% (HSE06 by 0.26 eV and PBEsol by 0.53 eV), and by 0.5 at most. That met our own marks. It had no case like this one, with such a species on this sort of substrate, so these values' errors may be larger. The scale of Zn, Ga and In is set in a metallic crystal, and carries over to other materials less well. On such scales r²SCAN's binding energies of gases were off from measurements by -0.1 to +0.1 eV for Sn, -1.2 to -0.3 eV for Ti, -1.1 to -0.3 eV for Cr, +0.3 to +0.4 eV for Fe and +0.2 to +0.9 eV for Co (at most 0.3%), and no other element was tested. A distance between such a line and another element's has that error too, and shifts between like compounds should be surer. On the molecules by which we chose the PAW files, r²SCAN's shifts differed on average from those of all-electron PySCF, whose whole core relaxes, by 0.14 eV for Zn (6%; 3 molecules; 0.29 eV in the final-state part alone), 0.05 eV for C (1%; 10 molecules; 0.03 eV in the final-state part alone), 0.03 eV for O (2%; 8 molecules; 0.05 eV in the final-state part alone), 0.04 eV for Ga (2%; 4 molecules; 0.29 eV in the final-state part alone) and 0.04 eV for In (2%; 3 molecules; 0.08 eV in the final-state part alone). In tests on a few insulators and semiconductors, a line moved by 0.03 eV on average and 0.16 at most with the holes twice as far apart, at the same coverage (21 holes, in PBEsol); by 0.03 eV on average and 0.10 at most with a thicker slab (9 holes, in PBEsol); by 0.01 eV on average and 0.08 at most with a finer k-mesh (15 holes, in PBEsol); by 0.03 eV on average and 0.13 at most with a cutoff of 600 eV and exact projectors (9 holes, in r²SCAN). Between our thin slabs of one compound, the distance of the substrate's own lines from each other varies by up to about 0.4 eV (0.7 in SrTiO₃). No shift of a surface species from a free molecule was checked against measurements, and such a one also has the error of the face's vacuum level. The lines are for this coverage, and include the field of the species in the other cells. In three PBEsol tests outside metals, a quarter of the coverage moved a line by 0.14 to 0.37 eV, or 14 to 27% of the species' change to the vacuum level. A line also depends on its structure: bonds 0.02 Å shorter moved one molecule's Hf 4f by 0.22 eV.", "substrate": {"about": "Its own lines are of a hole on one atom near the clean slab's middle, which is only 5 Å under its outermost atoms, moved by their initial-state shifts to the mean of that element's atoms there.", "binding_energy_eV": {"In 3d5/2": {"r²SCAN": 448.97, "HSE06": 449.05, "PBEsol": 448.82}, "Ga 2p3/2": {"r²SCAN": 1121.72, "HSE06": 1121.84, "PBEsol": 1121.49}, "Zn 2p3/2": {"r²SCAN": 1025.85, "HSE06": 1025.97, "PBEsol": 1025.75}, "O 1s": {"r²SCAN": 534.55, "HSE06": 534.54, "PBEsol": 534.64}}, "standard_deviation_of_those_atoms'_levels_in_r²SCAN_eV": {"In": 0.35, "Ga": 0.36, "Zn": 0.21, "O": 0.43}, "electronic_permittivity_in_the_slab's_middle_in_r²SCAN": 4.0, "change_of_the_vacuum_level_from_the_clean_face's_in_r²SCAN_eV": 0.12}, "lines": [{"line": "Zn 2p3/2", "atom": "Zn1", "which_is": "Zn in C2H5Zn, bonded to C, and to 2 O of the surface", "atoms_like_it_with_itself": 1, "bond_lengths_ang": {"C": [1.93], "surface O": [1.87, 2.12]}, "height_over_the_clean_face's_outermost_heavy_atom_ang": 1.0, "binding_energy_eV": {"r²SCAN": 1026.87, "HSE06": 1026.95, "PBEsol": 1026.78}, "shifts": [{"from": "the substrate's own line", "eV": {"r²SCAN": 1.03, "HSE06": 0.98, "PBEsol": 1.03}, "initial-state_part_in_r²SCAN_eV": 1.02, "final-state_part_in_r²SCAN_eV": 0.01}, {"from": "free ZnEt2's Zn bonded to 2 C", "eV": {"r²SCAN": -1.55, "HSE06": -1.46, "PBEsol": -1.59}, "initial-state_part_in_r²SCAN_eV": -0.61, "final-state_part_in_r²SCAN_eV": -0.94}], "in_r²SCAN": {"bader_charge_without_and_with_the_hole_e": [0.99, 1.54], "species'_gain_of_bader_electrons_with_the_hole": 0.23, "correction_for_the_hole's_images_already_included_eV": 3.07}}, {"line": "C 1s", "atom": "C2", "which_is": "C in C2H5Zn, bonded to 2 H, C and Zn", "atoms_like_it_with_itself": 1, "bond_lengths_ang": {"H": [1.09, 1.09], "C": [1.53], "Zn": [1.93]}, "height_over_the_clean_face's_outermost_heavy_atom_ang": 2.8, "binding_energy_eV": {"r²SCAN": 288.65, "HSE06": 288.68, "PBEsol": 288.77}, "shifts": [{"from": "free ZnEt2's C bonded to 2 H, C and Zn", "eV": {"r²SCAN": -0.8, "HSE06": -0.78, "PBEsol": -0.84}, "initial-state_part_in_r²SCAN_eV": 0.13, "final-state_part_in_r²SCAN_eV": -0.93}], "in_r²SCAN": {"bader_charge_without_and_with_the_hole_e": [-0.26, -1.12], "species'_gain_of_bader_electrons_with_the_hole": 0.18, "correction_for_the_hole's_images_already_included_eV": 3.3}}, {"line": "C 1s", "atom": "C3", "which_is": "C in C2H5Zn, bonded to 3 H and C", "atoms_like_it_with_itself": 1, "bond_lengths_ang": {"H": [1.09, 1.09, 1.09], "C": [1.53]}, "height_over_the_clean_face's_outermost_heavy_atom_ang": 2.7, "binding_energy_eV": {"r²SCAN": 289.4, "HSE06": 289.44, "PBEsol": 289.38}, "shifts": [{"from": "free ZnEt2's C bonded to 3 H and C", "eV": {"r²SCAN": -0.97, "HSE06": -0.93, "PBEsol": -1.03}, "initial-state_part_in_r²SCAN_eV": -0.07, "final-state_part_in_r²SCAN_eV": -0.9}], "in_r²SCAN": {"bader_charge_without_and_with_the_hole_e": [-0.01, -1.08], "species'_gain_of_bader_electrons_with_the_hole": 0.12, "correction_for_the_hole's_images_already_included_eV": 3.33}}, {"line": "O 1s", "atom": "O4", "which_is": "surface O bonded to Zn and 2 Ga, and to Zn of the species", "atoms_like_it_with_itself": 1, "bond_lengths_ang": {"Zn": [1.91], "Ga": [1.93, 2.04], "species Zn": [2.12]}, "height_over_the_clean_face's_outermost_heavy_atom_ang": -0.6, "binding_energy_eV": {"r²SCAN": 535.36, "HSE06": 535.35, "PBEsol": 535.5}, "shifts": [{"from": "the substrate's own line", "eV": {"r²SCAN": 0.81, "HSE06": 0.82, "PBEsol": 0.85}, "initial-state_part_in_r²SCAN_eV": 0.47, "final-state_part_in_r²SCAN_eV": 0.34}], "in_r²SCAN": {"bader_charge_without_and_with_the_hole_e": [-1.28, -0.8], "correction_for_the_hole's_images_already_included_eV": 2.83}}, {"line": "O 1s", "atom": "O5", "which_is": "surface O bonded to Ga and In, and to Zn of the species", "atoms_like_it_with_itself": 1, "bond_lengths_ang": {"Ga": [1.89], "In": [2.07], "species Zn": [1.87]}, "height_over_the_clean_face's_outermost_heavy_atom_ang": -0.4, "binding_energy_eV": {"r²SCAN": 535.14, "HSE06": 535.15, "PBEsol": 535.25}, "shifts": [{"from": "the substrate's own line", "eV": {"r²SCAN": 0.59, "HSE06": 0.61, "PBEsol": 0.6}, "initial-state_part_in_r²SCAN_eV": 0.25, "final-state_part_in_r²SCAN_eV": 0.34}], "in_r²SCAN": {"bader_charge_without_and_with_the_hole_e": [-1.27, -0.78], "correction_for_the_hole's_images_already_included_eV": 2.84}}], "agreement_of_the_functionals": {"shifts_whose_sign_they_agree_on": 6, "shifts_whose_sign_they_disagree_on": 0, "their_mean_span": "0.07 eV, or 7% of the shifts' mean size"}, "clean_face's_top_atoms'_binding_energies_in_r²SCAN_eV": ["O bonded to H, Ga and In, 2.7 Å deep: 535.99", "O bonded to H, Ga and In, 0.3 Å deep: 537.20", "Zn bonded to 4 O, 1.8 Å deep: 1026.25", "O bonded to H and Ga, 0.0 Å deep: 536.09", "O bonded to H and Ga, 0.4 Å deep: 536.46", "O bonded to H and 2 Zn, 1.8 Å deep: 536.45", "O bonded to H, In and Zn, 0.5 Å deep: 535.83"], "structure": {"about": "In Å, with z along the outward normal. The atoms with lines are numbered, and the rest of the species and the slab's nearest atoms follow.", "cell_ang": [[10.829, 0.0, 0.0], [0.318, 10.751, 0.0], [0.0, 0.0, 26.0]], "atoms": ["Zn1 0.00 0.00 0.00", "C2 -0.37 0.68 1.76", "C3 -1.18 1.97 1.70", "O4 -0.77 1.22 -1.55", "O5 0.62 -1.08 -1.40", "H -1.40 2.36 2.70", "H -0.65 2.76 1.15", "H -2.14 1.82 1.20", "H -0.90 -0.09 2.33", "H 0.58 0.84 2.29", "Ga -0.04 -0.12 -2.89", "Zn -0.79 2.99 -2.27", "Ga -2.61 0.95 -2.06", "In 1.24 -2.80 -2.38", "O -1.96 -0.46 -3.06", "H -1.76 4.53 -0.46", "O -2.66 2.50 -3.05", "O 0.73 -1.36 -4.12", "O 1.01 1.21 -3.76", "H 3.49 -1.46 -1.66", "H 1.56 1.86 -3.27", "O -1.11 4.60 -1.16", "O -3.97 0.63 -0.95", "H -4.45 1.46 -0.81", "O 3.39 -2.22 -2.25", "O -1.33 -3.30 -3.08"]}, "run_times": ["the ground state of a slab in VASP, in PBEsol and then r²SCAN and then HSE06, with its answer to a field (112 atoms): 1,369 s on 16 vCPUs (AMD EPYC).", "a core hole of a slab in VASP, in PBEsol and then r²SCAN and then HSE06, 5 runs (112 atoms): 805 to 1,398 s each on 16 vCPUs (AMD EPYC, Intel Xeon)."]}